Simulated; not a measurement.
{"formula": "ScF3", "space_group": "P6/mmm", "property": "infrared spectrum", "method": {"name": "r²SCAN, from the harmonic vibrations at Γ and the Born charges", "program": "dft", "known_error": "In our tests of r²SCAN on 200 measured infrared and Raman lines of 41 crystals, half of the frequencies were within 1.6% and nine in ten within 7%, soft ones worst, but no intensity was compared with a measurement."}, "notes": ["Only a few kinds of bond are examined in naming a mode's motion, so it may also stretch others.", "The lines are at their harmonic, transverse frequencies. Stability away from Γ wasn't calculated. Intensities are areas, averaged over directions and for a mole of the formula as it's written. A relative one has the largest as 100, and is null where symmetry forbids the line. Brackets give the direction of the field that is absorbed. Only the main shares of the kinetic energy are given.", "The remaining notes are on the crystal's structure and ground state.", "A real form can lie above another if it is made at high pressure or temperature. DFT can also misrank two forms, as r²SCAN puts rutile above anatase, and hcp Co above bcc.", "The gap of a halide in r²SCAN is typically 25 to 35% too narrow, by our tests."], "caution": "Some of these results are doubtful; see the notes after them.", "structure": {"cell": {"a": 7.832, "c": 4.031}, "sites": [["Sc", "3f", 0.5, 0, 0], ["F", "3g", 0.5, 0, 0.5], ["F", "6l", 0.2141, 0.4282, 0]], "relaxed_in": "r²SCAN", "starting_structure": "a measured one from the Crystallography Open Database"}, "values": {"infrared_active_lines": 7, "strongest_line_cm-1": 433, "its_intensity_km_per_mol": 610, "total_intensity_km_per_mol": 2061, "highest_polar_longitudinal_frequency_cm-1": 664, "lines": [{"frequency_cm-1": 65, "symmetry": "B1u", "relative_intensity": null, "raman_active": false, "kinetic_energy": "F 55%, Sc 45%"}, {"frequency_cm-1": 81, "symmetry": "E2u", "relative_intensity": null, "raman_active": false, "kinetic_energy": "Sc 51%, F 49%"}, {"frequency_cm-1": 118, "symmetry": "E1u (⊥ c)", "relative_intensity": 0, "raman_active": false, "kinetic_energy": "F 89%"}, {"frequency_cm-1": 142, "symmetry": "B2u", "relative_intensity": null, "raman_active": false, "kinetic_energy": "F 96%"}, {"frequency_cm-1": 162, "symmetry": "E2u", "relative_intensity": null, "raman_active": false, "kinetic_energy": "F 71%, Sc 29%"}, {"frequency_cm-1": 164, "symmetry": "E1u (⊥ c)", "relative_intensity": 1, "raman_active": false, "kinetic_energy": "F 98%"}, {"frequency_cm-1": 168, "symmetry": "E1g", "relative_intensity": null, "raman_active": true, "kinetic_energy": "F 100%"}, {"frequency_cm-1": 176, "symmetry": "B1g", "relative_intensity": null, "raman_active": false, "kinetic_energy": "F 100%"}, {"frequency_cm-1": 179, "symmetry": "B1u", "relative_intensity": null, "raman_active": false, "kinetic_energy": "F 64%, Sc 36%"}, {"frequency_cm-1": 188, "symmetry": "E1u (⊥ c)", "relative_intensity": 40, "raman_active": false, "kinetic_energy": "F 64%, Sc 36%"}, {"frequency_cm-1": 189, "symmetry": "E2g", "relative_intensity": null, "raman_active": true, "kinetic_energy": "F 100%"}, {"frequency_cm-1": 201, "symmetry": "A2u (∥ c)", "relative_intensity": 28, "raman_active": false, "kinetic_energy": "F 63%, Sc 37%"}, {"frequency_cm-1": 246, "symmetry": "B2u", "relative_intensity": null, "raman_active": false, "kinetic_energy": "F 100%"}, {"frequency_cm-1": 290, "symmetry": "A1g", "relative_intensity": null, "raman_active": true, "kinetic_energy": "F 100%"}, {"frequency_cm-1": 433, "symmetry": "E1u (⊥ c)", "relative_intensity": 100, "raman_active": false, "kinetic_energy": "Sc 64%, F 36%", "motion": "stretches Sc–F"}, {"frequency_cm-1": 451, "symmetry": "A2g", "relative_intensity": null, "raman_active": false, "kinetic_energy": "F 100%", "motion": "stretches Sc–F"}, {"frequency_cm-1": 452, "symmetry": "B2u", "relative_intensity": null, "raman_active": false, "kinetic_energy": "Sc 96%"}, {"frequency_cm-1": 455, "symmetry": "B1u", "relative_intensity": null, "raman_active": false, "kinetic_energy": "F 81%, Sc 19%", "motion": "stretches Sc–F"}, {"frequency_cm-1": 459, "symmetry": "E1u (⊥ c)", "relative_intensity": 79, "raman_active": false, "kinetic_energy": "F 58%, Sc 42%", "motion": "stretches Sc–F"}, {"frequency_cm-1": 464, "symmetry": "E2u", "relative_intensity": null, "raman_active": false, "kinetic_energy": "F 80%, Sc 20%", "motion": "stretches Sc–F"}, {"frequency_cm-1": 467, "symmetry": "A2u (∥ c)", "relative_intensity": 89, "raman_active": false, "kinetic_energy": "F 81%, Sc 19%", "motion": "stretches Sc–F"}, {"frequency_cm-1": 585, "symmetry": "E2g", "relative_intensity": null, "raman_active": true, "kinetic_energy": "F 100%", "motion": "stretches Sc–F"}]}, "ground_state": {"method": "r²SCAN", "program": "dft", "energy_above_hull_meV_per_atom": 9, "magnetic_order": "none"}, "notes_on_the_results": {"notes": ["By symmetry, the optical modes are A1g + E1g + 2E2g, seen in Raman spectra alone; 2A2u + 5E1u, seen in infrared spectra alone; and A2g + B1g + 3B1u + 3B2u + 3E2u, seen in neither.", "The second strongest line, at 467 cm⁻¹, is 89% as strong as the strongest, so a small error could make them change places.", "The Born charges, as means over directions and each element's atoms, are 3.81 for Sc and −1.27 for F. A line's dipole needn't follow from the mean Born charges, since their principal values run from −2.58 to −0.56 for F.", "The remaining notes are on the crystal's structure and ground state.", "The crystal lies 9 meV per atom above another structure of this formula, a measured one (COD 4127282) in space group Pm-3m."]}, "run_times": {"this_property": ["r²SCAN DFPT Γ-point phonons, permittivity and Born charges with their ground state (12 atoms, 54 k-points, further k-points of its own for the field's response): 20 s on 16 vCPUs (AMD EPYC)."]}}